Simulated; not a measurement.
{"material": "amorphous Si₁₅Ge₁₂Se₇₃", "family": "selector and phase-change alloys", "design": {"base": "Se", "second": "Ge", "second_percent": 12, "third": "Si", "third_percent": 15, "fourth": null, "fourth_percent": 0}, "nominal_atomic_percent": {"Ge": 12.0, "Se": 73.0, "Si": 15.0}, "method": "One cell of this glass, which learned potentials quenched from the melt and DFT then relaxed. One cell's values scatter about the glass's. The melts were cooled under a load, which was chosen to bring six trial glasses near their measured densities. So fast a quench leaves more disorder than a real glass has, and the composition may really crystallise or unmix. VASP then calculated the cells in r²SCAN+rVV10 at one k-point, without spin. A cell counts as relaxed if no force is over 0.15 eV/Å. A learned potential proposes how the ions follow a strain or a field, and directions in which it slides are pinned. That can leave one cell's modulus a fifth too high. The moduli are Voigt's averages, an upper bound. Neighbours are counted within 0.4 Å of the sum of their covalent radii but not across four-membered rings, and their means are over the atoms. The mean bond length averages each kind of bond's median. The formation energy is from the elements' crystals and molecules, whose runs had their own cutoff and k-meshes, with no correction. The electrons' responses are plain r²SCAN's. The spectrum is of independent electrons on a finer mesh, with the empty bands raised by HSE06's shift. Tauc's line is fitted where α is 100,000 to 400,000 per cm. The index is at 1550 nm, from that spectrum alone. The index leaves out the defects' absorption, below the Tauc gap or under 0.25 eV in r²SCAN. A nearly gapless cell's index can be a fifth from the others'.", "check_against_measurements": {"summary": "Against measurements on chalcogenide films and glasses, this method's mean error, and its root-mean-square error in a change, were: density 3% low and 4% (32 cases, and 1 with no value); Young's modulus 14% low and 20% (32 cases); index 7% high and 11% (18 cases); dielectric constant κ 4% high and 24% (8 cases, and 2 with no value); Tauc gap 22% low and 29% (27 cases). Over amorphous materials of all sorts, they were 1% high and 2% for 50 bond lengths, and 1% high and 13% for 53 coordination numbers. Between like materials the Tauc gap did no better than predicting no change. There were too few cases to judge dielectric constant κ. No formation energy or thermal conductivity was compared.", "properties": {"density": {"bar": "met", "least_change_taken_as_resolved": "10%"}, "Young's modulus": {"bar": "missed, with an error in a change of 20%, against a bar of 13% and 44% for predicting no change", "least_change_taken_as_resolved": "22%"}, "refractive index": {"bar": "missed, with an error in a change of 11%, against a bar of 3.5% and 22% for predicting no change", "least_change_taken_as_resolved": "13%"}, "mean bond length": {"bar": "missed, with an error in a change of 2.7% among films, against a bar of 2% and 22% for predicting no change", "least_change_taken_as_resolved": "4%"}, "mean coordination number": {"bar": "missed, with an error in a change of 13% (15% among films), against a bar of 10% and 69% for predicting no change", "least_change_taken_as_resolved": "17%"}}, "failed": {"Tauc gap, between like materials": "an error in a change of 29%, against a bar of 9% and 24% for predicting no change"}}, "atoms_in_the_cell": {"Ge": 12, "Se": 73, "Si": 15}, "density_g_per_cm3": 3.833, "youngs_modulus_gpa": 13.907, "mean_coordination": 2.56, "mean_bond_length_angstrom": 2.337, "formation_energy_ev_per_atom": -0.238, "bulk_modulus_gpa": 10.624, "shear_modulus_gpa": 5.424, "failures": [], "structure_from_the_learned_potential": {"cubic_cell_side_angstrom": 14.516, "positions_angstrom": {"Ge": [[5.246, 13.531, 0.036], [13.714, 14.187, 6.788], [13.117, 4.975, 2.288], [5.361, 6.122, 1.102], [7.173, 0.048, 11.587], [6.804, 11.656, 1.987], [2.247, 1.047, 0.424], [8.477, 3.487, 5.859], [10.72, 2.487, 3.323], [2.629, 4.136, 6.942], [0.519, 7.276, 2.82], [3.157, 13.505, 3.279]], "Se": [[13.597, 6.112, 4.523], [12.061, 14.112, 1.481], [2.029, 11.584, 2.445], [2.527, 7.864, 3.836], [2.516, 6.745, 11.83], [7.758, 1.204, 8.391], [6.533, 0.811, 13.77], [8.452, 9.225, 9.469], [2.92, 2.51, 11.975], [11.328, 1.933, 12.979], [0.702, 5.473, 1.312], [10.623, 0.61, 4.787], [7.982, 12.268, 7.825], [2.968, 13.501, 14.01], [8.843, 12.852, 1.961], [3.362, 13.501, 5.644], [7.211, 1.818, 4.636], [13.793, 9.12, 2.006], [1.333, 9.492, 9.416], [3.188, 11.136, 5.787], [7.595, 6.505, 1.764], [4.112, 2.285, 7.16], [2.436, 1.177, 2.777], [5.861, 8.393, 11.603], [5.698, 9.241, 6.93], [5.883, 12.634, 10.881], [4.003, 8.025, 0.634], [2.86, 10.187, 12.605], [5.723, 5.027, 13.48], [11.818, 7.634, 4.755], [7.383, 6.032, 8.144], [9.467, 2.733, 7.866], [6.165, 9.782, 3.255], [12.127, 11.874, 0.651], [8.873, 8.699, 5.687], [1.576, 4.087, 4.757], [0.429, 12.597, 8.032], [11.998, 10.077, 7.584], [14.105, 1.997, 6.989], [3.27, 3.042, 14.259], [9.417, 13.702, 11.525], [0.048, 1.079, 14.064], [12.935, 2.662, 2.437], [7.845, 7.981, 14.449], [10.757, 0.929, 10.842], [1.216, 10.935, 4.584], [7.323, 2.979, 2.609], [6.781, 5.111, 6.059], [11.485, 11.612, 4.303], [2.918, 1.004, 8.776], [7.535, 12.322, 5.544], [11.363, 6.194, 1.3], [3.763, 6.166, 6.556], [12.673, 11.796, 10.945], [11.233, 6.655, 9.138], [9.908, 9.24, 2.06], [0.151, 7.585, 8.654], [13.952, 8.538, 12.642], [9.242, 2.176, 1.491], [6.043, 11.316, 14.273], [4.422, 4.648, 2.788], [14.296, 4.399, 12.214], [5.806, 13.054, 8.606], [10.553, 8.886, 12.248], [6.7, 2.001, 10.335], [11.594, 13.614, 7.708], [1.283, 4.332, 8.884], [11.869, 4.072, 12.42], [14.381, 1.013, 10.519], [5.516, 13.737, 2.493], [10.259, 4.412, 4.577], [8.586, 5.797, 11.371], [14.176, 14.131, 4.456]], "Si": [[7.002, 6.758, 12.714], [10.581, 11.378, 2.246], [3.958, 8.19, 12.85], [11.802, 8.086, 2.505], [0.646, 2.304, 12.222], [12.088, 13.738, 3.764], [12.615, 8.484, 9.092], [7.663, 8.212, 7.574], [9.701, 7.633, 10.535], [7.09, 10.089, 5.337], [0.898, 2.081, 8.81], [12.5, 9.512, 11.182], [12.826, 11.917, 8.657], [1.431, 8.736, 11.567], [3.134, 5.73, 4.38]]}}, "structure_relaxed_by_dft": {"cubic_cell_side_angstrom": 14.514, "positions_angstrom": {"Ge": [[5.368, 13.553, 0.012], [13.74, 14.142, 6.687], [13.212, 5.013, 2.427], [5.343, 6.207, 1.228], [7.155, 0.085, 11.475], [7.017, 11.612, 1.927], [2.34, 1.074, 0.511], [8.386, 3.639, 5.805], [10.679, 2.522, 3.363], [2.612, 4.034, 6.996], [0.528, 7.484, 2.835], [3.317, 13.497, 3.216]], "Se": [[13.665, 6.145, 4.644], [11.701, 14.325, 1.57], [2.125, 11.705, 2.193], [2.641, 7.897, 3.921], [2.514, 6.652, 11.974], [7.789, 1.262, 8.261], [6.613, 0.854, 13.682], [8.358, 9.273, 9.527], [2.897, 2.634, 12.08], [11.434, 1.676, 12.953], [0.825, 5.45, 1.506], [10.649, 0.779, 4.997], [8.101, 12.379, 7.723], [3.076, 13.564, 14.01], [9.107, 12.89, 1.777], [3.362, 13.293, 5.581], [7.041, 1.976, 4.688], [13.521, 9.438, 1.692], [1.344, 9.262, 9.368], [3.014, 10.939, 5.539], [7.604, 6.577, 1.845], [4.022, 2.095, 7.038], [2.588, 1.202, 2.859], [5.819, 8.395, 11.664], [5.648, 9.359, 6.938], [5.877, 12.656, 10.758], [3.996, 8.108, 0.707], [2.774, 10.138, 12.581], [5.73, 5.091, 13.61], [11.966, 7.769, 4.736], [7.237, 6.089, 8.194], [9.413, 2.902, 7.814], [6.106, 9.834, 3.244], [12.177, 11.112, 0.396], [8.82, 8.655, 5.756], [1.599, 4.058, 4.802], [0.463, 12.521, 7.914], [12.002, 10.018, 7.55], [14.118, 1.936, 7.086], [3.323, 3.09, 14.353], [9.38, 13.708, 11.249], [0.101, 1.067, 14.224], [12.828, 2.711, 2.343], [7.885, 8.06, 0.041], [10.739, 0.98, 10.726], [1.119, 10.961, 4.216], [7.259, 3.042, 2.596], [6.657, 5.223, 6.09], [11.577, 11.721, 4.243], [2.971, 0.874, 8.782], [7.619, 12.311, 5.46], [11.448, 6.216, 1.38], [3.663, 6.126, 6.695], [12.776, 11.724, 10.886], [11.089, 6.654, 9.094], [9.8, 9.293, 2.46], [0.061, 7.416, 8.631], [13.908, 8.401, 12.588], [9.123, 1.963, 1.647], [6.111, 11.333, 14.206], [4.435, 4.699, 2.886], [14.18, 4.294, 12.188], [5.903, 13.113, 8.487], [10.542, 8.897, 12.243], [6.65, 2.01, 10.196], [11.63, 13.547, 7.638], [1.339, 4.176, 9.0], [11.844, 3.901, 12.784], [0.011, 0.838, 10.657], [5.678, 13.757, 2.436], [10.109, 4.549, 4.449], [8.56, 5.831, 11.469], [14.147, 14.242, 4.355]], "Si": [[7.001, 6.824, 12.828], [10.779, 11.358, 2.148], [3.929, 8.183, 12.928], [11.773, 8.176, 2.495], [0.642, 2.254, 12.34], [11.977, 13.916, 3.735], [12.558, 8.417, 9.065], [7.559, 8.266, 7.622], [9.62, 7.664, 10.545], [7.083, 10.076, 5.308], [0.945, 1.923, 8.885], [12.487, 9.459, 11.153], [12.873, 11.856, 8.585], [1.408, 8.607, 11.563], [3.105, 5.772, 4.476]]}}, "run_times": ["melt and quench on a learned NEP in LAMMPS, and an anneal on PET-MAD-S 1.6, 6 runs (100 atoms): 1,005 to 1,084 s each on 4 vCPUs (AMD EPYC).", "r²SCAN+rVV10 relaxation in VASP, 6 runs (100 atoms): 519 to 5,241 s each on 16 vCPUs (AMD EPYC).", "r²SCAN response to a field in VASP, 4 runs (100 atoms): 1,180 to 2,744 s each on 16 vCPUs (AMD EPYC, Intel Xeon).", "r²SCAN+rVV10 force constants in VASP, 4 runs (100 atoms): 448 to 834 s each on 16 vCPUs (AMD EPYC).", "r²SCAN+rVV10 elastic constants in VASP, 6 runs (100 atoms): 854 to 1,396 s each on 16 vCPUs (AMD EPYC, Intel Xeon).", "HSE06 levels in VASP, 4 runs (100 atoms): 150 to 248 s each on 16 vCPUs (AMD EPYC, Intel Xeon).", "r²SCAN optical spectrum in VASP, 4 runs (100 atoms): 599 to 953 s each on 16 vCPUs (AMD EPYC)."]}